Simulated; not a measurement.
{"formula": "Cs3CuTeS9", "space_group": "Cmce", "property": "effective masses", "method": {"name": "r²SCAN+rVV10 without spin–orbit coupling or phonons, as the bare bands' conductivity masses, averaged over each edge's carriers at 300 K", "program": "The DFT code and BoltzTraP2 26.3.1", "known_error": "We have no test on bands as narrow as its holes', whose masses depend strongly on the functional, and whose real carriers often hop as small polarons, while in our tests the electrons' masses of 12 semiconductors were 8% off HSE06's."}, "notes": ["A carrier's mass is the harmonic mean over directions.", "The distance to the next band is the least at one k-point, among the states within 0.1 eV of the edge.", "Spin–orbit coupling on its heavy atoms can change the masses markedly.", "Values are capped at 50 mₑ. A heavier mass is only rough, and the interpolation's noise can make it far too light.", "Coordinates of k are in the reciprocal axes of the conventional cell.", "The remaining notes are on the crystal's structure and ground state.", "r²SCAN+rVV10 puts Cu's and Ag's filled d levels too high, so such a compound's gap is typically 0.6 to 1.1 eV too narrow, and can close."], "caution": "Some of these results are doubtful; see the notes after them.", "values": {"electron_mass_mₑ": 2.9, "electron_masses_by_direction_mₑ": {"along c": 2.2, "along a": 2.4, "along b": 6.6}, "electron_density_of_states_mass_mₑ": 3.7, "effective_density_of_conduction_states_at_300_K_per_cm3": 1.8e+20, "conduction_bottom_at": "Γ", "distance_to_the_next_conduction_band_eV": 0.0, "hole_mass_mₑ": 5.0, "hole_masses_by_direction_mₑ": {"along a": 2.4, "along c": 5.3, "along b": "over 50"}, "hole_density_of_states_mass_mₑ": 6.4, "effective_density_of_valence_states_at_300_K_per_cm3": 4.1e+20, "valence_top_at": "zone-boundary point k = (1, 0, 0)", "distance_to_the_next_valence_band_eV": 0.0}, "structure": {"cell": {"a": 20.984, "b": 13.082, "c": 11.907}, "sites": [["Cs", "8f", 0, 0.0412, 0.1684], ["Cs", "16g", 0.1545, 0.2027, 0.6779], ["Cu", "8d", 0.4311, 0, 0], ["Te", "8f", 0, 0.2342, 0.4209], ["S", "8f", 0, 0.1221, 0.5842], ["S", "16g", 0.0872, 0.159, 0.9532], ["S", "16g", 0.1261, 0.063, 0.3538], ["S", "16g", 0.2093, 0.133, 0.4027], ["S", "16g", 0.2197, 0.0243, 0.0837]], "relaxed_in": "r²SCAN+rVV10", "starting_structure": "a measured one from the Crystallography Open Database"}, "ground_state": {"method": "r²SCAN+rVV10", "program": "dft", "energy_above_hull_meV_per_atom": 0, "magnetic_order": "none"}, "notes_on_the_results": {"notes": ["The valence band comes within 0.02 eV of its top at Γ too.", "Holes, whose edge lies at the zone-boundary point k = (1, 0, 0): 2.43 mₑ along a, 5.35 along c and 760 along b, with a harmonic mean of 5.00. Their band comes within 0.02 eV of that edge at Γ, where the gap counts as direct. Their density-of-states mass, with all bands and valleys, is 6.40 mₑ. At the edge's own wavevector, the next band lies 0.12 eV lower. Among the states within 0.1 eV of the edge, that vertical distance falls to zero.", "A check of the slopes at some points suggests that the interpolation makes the electrons about 11% too heavy."]}, "run_times": {"this_property": ["r²SCAN+rVV10 single point with band energies, 6 runs (56 atoms, 8 k-points): from 9 s (bands at 1 k-point) to 5.5 min (bands at 320 k-points) on 16 vCPUs (AMD EPYC), summing to 15 min.", "BoltzTraP2, band interpolation and Boltzmann transport (56 atoms, 18 bands, 246 irreducible k-points): 3 s on 4 vCPUs (Intel Xeon).", "Together these used 4.1 vCPU-hours."]}}